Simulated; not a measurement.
{"material": "amorphous Al₂Ba₂O₅ on 4H-SiC", "family": "amorphous insulators on GaN and silicon carbide", "design": {"channel": "4H-SiC", "host": "Al", "guest": "Ba", "share": 0.5, "nitrogen": 0}, "what": "band alignment of amorphous Al₂Ba₂O₅ on 4H-SiC(0001)", "method": "The line-up is the mean of 10 stacks in r²SCAN, and the insulator's edges are the median of 6 vibrating cells in dielectric-dependent PBE0. All were quenched with the learned potential PET-MAD. The channel's edges are HSE06's, with spin–orbit coupling. The code is our DFT code, but for the channel's lattice and spin–orbit shift and the permittivity, which are VASP's. The interfaces are abrupt, with no interlayer. A stack has a gap if r²SCAN gives it over 0.3 eV at its one k-point. The others are averaged in, and the barriers are unsound if they are the majority. VASP is version 6.6.1, in our patched build r9 for the channel, and our patched build r10 for the permittivity. Stacks and cells of the glass are tested by their structures, with limits of our own, and those that fail are left out of the means. A stack fails if no chain of bonds leads through its insulator, if it holds a molecule of N₂, or if it partly crystallised. A cell of the glass fails for either of the last two reasons, and also counts as partly crystallised if neighbouring cations' bond-order vectors q₆ overlap by over 0.5 on average. One with a bond between two anions is also run in r²SCAN on 2×2×2 k-points, and fails unless it has a gap of at least 0.5 eV there. Any that fail several tests are counted under only one. The method's own check against measurements was made without these tests. PET-MAD gives forces in two ways, as the gradient of its energy and by a quicker direct prediction, which needn't agree with it. The glass alone was quenched with the gradient. The stacks, and the glasses in the method's own check against measurements, were quenched with the direct forces. On average, the middles of the stacks' films are 88% as dense as the glass. The optical permittivity is from r²SCAN in VASP.", "check_against_measurements": {"summary": "Barriers for holes were compared with 18 photoemission values from three groups, mostly of simple oxides on GaN. A change of insulator within one group's values was 0.63 eV off, against 1.03 eV for predicting no change, but among the metal oxides alone it was hardly better than predicting no change. Barriers for electrons failed the same check (1.6 eV off, no better than no change), and oxynitrides, the interface's own dipole and the other properties are unchecked.", "properties": {"barrier for holes": {"bar": "missed, with an error in a change of 0.63 eV, where 0.5 was allowed and predicting no change gives 1.03", "least_change_taken_as_resolved": "0.65 eV"}}, "failed": {"barrier for electrons": "an error in a change of 1.63 eV, against a bar of 0.50 and 1.60 for predicting no change"}}, "known_limit": "Against 12 measured cases on GaN and SiC, ten of this method's conduction edges were within about 0.8 eV, as often high as low. MgO's was about 3 eV too low, and that of an oxide of Al and Ti 1.5 eV too high. So a change in the barrier for electrons between insulators was no better than predicting none.", "caveats": ["By our own rule, a cell is partly crystallised if its cations' strongest Bragg peak is over half a perfect crystal's. Glassy ones have 0.15 to 0.4 of it, and some lie between.", "The hybrid's gaps of these glasses can miss those of real films by about 2 eV either way. Silica's is 9.9 eV against a measured 8.9 (Afanas'ev and Stesmans, 2000), and MgO's barriers on GaN are 2.3 eV for holes and 0.1 for electrons, against a measured 1.2 and 2.8 (Supardan and colleagues, 2019)."], "against_photoemission": "This very pair wasn't compared. In the check's Al₂O₃ on 4H-SiC, the insulator's conduction edge over the channel's valence edge is 0.82 eV below one group's measured value, and the barrier for holes is 0.71 eV above one group's measured value. In the check's Al₂Hf₂O₇ on 4H-SiC, the insulator's conduction edge over the channel's valence edge is 0.24 eV below one group's measured value, and the barrier for holes is 1.01 eV above one group's measured value. This design may miss by another amount.", "percent_of_stacks_with_a_gap": 100.0, "channel_gap_ev": 3.137, "values": {"electron_barrier_ev": 0.716, "hole_barrier_ev": 1.713, "insulator_gap_ev": 5.566, "density_g_cm3": 4.263, "optical_permittivity": 2.956}, "standard_errors_of_sampling": {"electron_barrier_ev": 0.221, "hole_barrier_ev": 0.185, "insulator_gap_ev": 0.15, "density_g_cm3": 0.047, "optical_permittivity": 0.026}, "tests_of_the_structures": {"stacks": {"calculated": 10, "passed": 10}, "cells_of_the_glass": {"calculated": 6, "passed": 6}}, "definitions": "The barrier for holes is the channel's valence edge less the insulator's, and that for electrons is the insulator's conduction edge less the channel's. By our own rule, the glass's valence edge passes over one filled level for every 20 anions, which in oxides usually puts it 0.2 to 0.7 eV under the highest, and with nitrogen can put it further. Its conduction edge passes over up to as many empty levels that are spread over fewer than ten atoms.", "run_times": ["r²SCAN and HSE06 on the channel's crystal in our DFT code (8 atoms): 8 s on 16 vCPUs (Intel Xeon).", "melt and quench of the insulator on the channel with PET-MAD, 10 runs (279 atoms): 1,095 to 4,038 s each on 16 vCPUs (AMD EPYC, Intel Xeon).", "r²SCAN relaxation of the stack in our DFT code, 10 runs (375 atoms): 244 to 581 s each on 16 vCPUs (AMD EPYC, Intel Xeon).", "melt, quench and vibrations of the glass with PET-MAD, on its energy's gradient, 6 runs (108 atoms): 2,000 to 3,455 s each on 4 vCPUs (AMD EPYC, Intel Xeon).", "r²SCAN relaxation of the glass in our DFT code, 6 runs (108 atoms): 243 to 555 s each on 16 vCPUs (AMD EPYC, Intel Xeon).", "levels of the glass in our DFT code, once with HSE06 and twice with dielectric-dependent PBE0, 6 runs (108 atoms): 201 to 757 s each on 16 vCPUs (AMD EPYC, Intel Xeon)."]}